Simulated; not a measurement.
{"formula": "TiCoPdSn", "space_group": "I-4m2", "property": "orbital make-up of the electronic states", "method": {"name": "r²SCAN, with Löwdin's projections of the states", "program": "our DFT code", "known_error": "In our tests on 61 crystals, our DFT code and VASP agreed within 0.05 eV on a centre and 1 point on a share nine times in ten, but another choice of orbitals often changes a share by 10 to 60% of itself, and typically moves a centre by 0.1 eV, or by 0.3 for an early metal's d and 0.7 for a metal's p."}, "notes": ["Our DFT code projects the states on free atoms' orbitals, made orthogonal by Löwdin's method, and our own script averages over energy, so counts and shares are approximate.", "A shell's centre is the mean energy of the middle 80% of its filled states, over all its element's atoms, and its marks are the means around their 10% and 90% points. Its count includes its share of the bonds, so a formally empty shell has one too.", "Energies are from the Fermi level, and states are counted down to −12 eV, or −17 for Ti 3d, Sn 5s and Sn 5p. A shell may have gaps between its marks, so its centre is a mean and needn't be a level. Weight in a distant band can pull a mark far out, and the centre too.", "Densities of states are of both spins, and are converged to about 5%, except beside narrow peaks and in dips. Those at the Fermi level are averaged over about 0.1 eV, so beside a steep edge they take in its tail.", "The rest of the states lies in shells that aren't named, such as most elements' outer s, or in no orbital, as between the atoms. Most metals' empty p shells aren't projected on, so their neighbours' counts and shares take in part of that weight.", "These states are calculated without spin–orbit coupling, which would split Sn 5p.", "The remaining notes are on the crystal's structure and ground state.", "r²SCAN puts the magnetic metals Cr, Fe and Co too low in energy beside many of their compounds, so one that has been made can seem unstable, most of all where that element is among its competing phases.", "r²SCAN can give a metal moments that are too large, or that the real one lacks, and can choose the wrong order."], "values": {"filled_shells": {"Ti 3d": {"electrons_per_atom": 2.9, "centre_eV": -2.2, "lower_mark_eV": -5.2, "upper_mark_eV": -0.4}, "Co 3d": {"electrons_per_atom": 7.9, "centre_eV": -2.25, "lower_mark_eV": -4.0, "upper_mark_eV": -1.0}, "Pd 4d": {"electrons_per_atom": 9.3, "centre_eV": -4.12, "lower_mark_eV": -5.5, "upper_mark_eV": -2.2}, "Sn 5s": {"electrons_per_atom": 1.3, "centre_eV": -8.78, "lower_mark_eV": -10.1, "upper_mark_eV": -3.7}, "Sn 5p": {"electrons_per_atom": 3.2, "centre_eV": -3.96, "lower_mark_eV": -6.2, "upper_mark_eV": -1.1}}, "states_at_the_fermi_level_per_eV_per_atom": 0.39, "mean_states_per_eV_per_atom_in_ranges_from_the_fermi_level": {"−1.5 to 0 eV": 0.79, "−0.3 to 0 eV": 0.49, "0 to 0.3 eV": 0.25, "0 to 1.5 eV": 1.02}, "shares_at_the_fermi_level_percent": {"Ti 3d": 42, "Co 3d": 28, "Pd 4d": 11, "Sn 5p": 8, "Sn 5s": 1, "the rest": 11}, "states_at_the_fermi_level_per_eV_per_atom_of_its_element": {"Ti 3d": 0.66, "Co 3d": 0.44, "Pd 4d": 0.17, "Sn 5s": 0.009, "Sn 5p": 0.12}}, "structure": {"cell": {"a": 4.188, "c": 7.027}, "sites": [["Ti", "2a", 0, 0, 0], ["Co", "2c", 0, 0.5, 0.25], ["Pd", "2d", 0, 0.5, 0.75], ["Sn", "2b", 0, 0, 0.5]], "relaxed_in": "r²SCAN", "starting_structure": "a calculated one from the Alexandria database"}, "ground_state": {"method": "r²SCAN", "program": "our DFT code", "energy_above_hull_meV_per_atom": 94, "magnetic_order": "ferromagnetic"}, "notes_on_the_results": {"notes": ["Within 1.5 eV of the Fermi level the density of states, per eV and atom and averaged over about 0.1 eV, is highest (1.71) at +1.35 eV. Within 1.5 eV of the Fermi level it is lowest (0.21) at +0.20 eV."]}, "run_times": {"this_property": ["Our DFT code, r²SCAN single point with density of states (4 atoms, 10×10×10 k-mesh, 19×19×19 k-mesh for the density of states, spin-polarised): 36 s on 16 vCPUs (AMD EPYC)."]}}